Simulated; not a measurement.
{"material": "amorphous Al₂Si₂O₇ on InGaAs₂", "family": "amorphous insulators on silicon, germanium and other cubic channels", "design": {"channel": "InGaAs2", "host": "Si", "guest": "Al", "share": 0.5, "nitrogen": 0}, "what": "one cell of amorphous Al₂Si₂O₇", "formula": "Al22O77Si22", "method": "Quenched from the melt with the learned potential PET-MAD, which also gave the vibrations, and relaxed with its cell in r²SCAN (our DFT code). The gap with vibrations is from one snapshot, so its difference from the gap at rest is noisy. A gap is at Γ. It passes over one filled level for every 20 anions, and up to as many empty ones that are spread over fewer than ten atoms. The optical permittivity is from r²SCAN in VASP.", "check_against_measurements": {"summary": "This method failed its check, against internal photoemission from one group on 12 channels and photoemission from seven groups on silicon. Between channels, a change in the insulator's conduction edge over the channel's valence edge was 0.68 eV off (root mean square), where 0.5 was allowed and predicting no change gives 0.70. A change of insulator was 0.69 eV off for electrons, against 0.64, and 0.87 for holes, against 0.92. Without silica, both were about twice as far off as predicting no change. Against internal photoemission, the conduction edges of insulators other than silica lay 0.5 eV too low on silicon, on average, and 0.5 eV too high on germanium. Barriers for holes were 0.7 eV too high on average, and Al₂O₃'s and HfO₂'s on silicon 0.9 to 2.3 eV too high. Nine of the alloy channels weren't compared, SiGe among them. The channel's gap, which the barrier for electrons subtracts, is unchecked, as are the density, the permittivity and the bonds.", "properties": {}}, "caveats": ["By our own rule, a cell is partly crystallised if its cations' strongest Bragg peak is over half a perfect crystal's. Glassy ones have 0.15 to 0.4 of it, and some lie between.", "The hybrid's gaps of these glasses can miss those of real films by about 2 eV either way. Silica's is 9.9 eV against a measured 8.9 (Afanas'ev and Stesmans, 2000)."], "quench_ps": 13.8, "partly_crystallised": false, "density_g_cm3": 2.424, "optical_permittivity_zz": 2.271, "gap_ev": {"r2scan": 4.987, "hse06": 6.086, "dielectric_dependent_pbe0": 8.791, "dielectric_dependent_pbe0_with_vibrations": 8.615}, "cations": {"Al": {"anions_around": 4.136, "median_bond_angstrom": 1.774}, "Si": {"anions_around": 4.0, "median_bond_angstrom": 1.614}}, "largest_force_left_ev_angstrom": 0.031, "structure_from_learned_potential": {"lattice_angstrom": [[11.835, 0.0, 0.0], [0.0, 11.835, 0.0], [0.0, 0.0, 11.835]], "sites_fractional": [["O", 0.2034, 0.8318, 0.4268], ["Al", 0.1218, 0.5849, 0.9437], ["Si", 0.2019, 0.4149, 0.7767], ["Al", 0.204, 0.965, 0.8358], ["Si", 0.6311, 0.5346, 0.9883], ["O", 0.2128, 0.0861, 0.7402], ["O", 0.299, 0.1929, 0.9212], ["O", 0.9121, 0.8171, 0.3924], ["O", 0.6953, 0.1142, 0.4222], ["Si", 0.204, 0.6939, 0.4242], ["O", 0.2797, 0.0258, 0.5108], ["Si", 0.0175, 0.2909, 0.5224], ["O", 0.3298, 0.9777, 0.9071], ["O", 0.4476, 0.7523, 0.6289], ["Si", 0.7987, 0.2539, 0.9336], ["Al", 0.6946, 0.3249, 0.6924], ["O", 0.8249, 0.6384, 0.841], ["Al", 0.5357, 0.6319, 0.3028], ["O", 0.9564, 0.0139, 0.7561], ["Si", 0.4244, 0.6442, 0.5478], ["O", 0.9269, 0.5512, 0.6134], ["O", 0.3571, 0.2127, 0.6219], ["O", 0.7037, 0.0473, 0.719], ["O", 0.6431, 0.5121, 0.2837], ["O", 0.2448, 0.6548, 0.3018], ["O", 0.8635, 0.578, 0.3883], ["Si", 0.843, 0.9312, 0.4027], ["O", 0.449, 0.5559, 0.2167], ["Si", 0.5276, 0.4478, 0.1978], ["O", 0.4732, 0.9414, 0.3788], ["O", 0.7677, 0.3866, 0.4175], ["O", 0.7394, 0.227, 0.5866], ["Si", 0.6174, 0.0854, 0.0358], ["O", 0.9338, 0.7947, 0.6995], ["O", 0.2545, 0.3328, 0.3121], ["O", 0.6269, 0.6511, 0.0641], ["O", 0.0995, 0.0831, 0.9087], ["O", 0.538, 0.2972, 0.6737], ["Al", 0.1153, 0.3628, 0.2933], ["Si", 0.661, 0.9569, 0.809], ["O", 0.5276, 0.0865, 0.576], ["O", 0.6617, 0.7025, 0.6852], ["Si", 0.5715, 0.8057, 0.643], ["Al", 0.7776, 0.2418, 0.4353], ["Si", 0.1862, 0.1767, 0.8475], ["O", 0.0912, 0.4748, 0.1998], ["Al", 0.7978, 0.7407, 0.747], ["Al", 0.6922, 0.0815, 0.5734], ["Si", 0.1645, 0.958, 0.4577], ["O", 0.8871, 0.0301, 0.3139], ["O", 0.7289, 0.3131, 0.8343], ["O", 0.1153, 0.0385, 0.3588], ["O", 0.6054, 0.7568, 0.2573], ["Al", 0.953, 0.9366, 0.6348], ["O", 0.4697, 0.1157, 0.7968], ["O", 0.577, 0.5514, 0.8659], ["Si", 0.8696, 0.5321, 0.9082], ["Al", 0.9833, 0.5429, 0.4802], ["O", 0.6269, 0.8561, 0.5305], ["O", 0.8387, 0.9718, 0.5363], ["O", 0.4823, 0.1135, 0.0207], ["O", 0.1845, 0.6495, 0.0548], ["Al", 0.0005, 0.1257, 0.3355], ["Al", 0.1598, 0.6193, 0.1914], ["O", 0.7996, 0.6647, 0.2093], ["Al", 0.8399, 0.8739, 0.9686], ["Al", 0.4263, 0.0553, 0.4518], ["O", 0.3223, 0.4069, 0.7204], ["O", 0.7015, 0.1849, 0.0016], ["O", 0.902, 0.1934, 0.8646], ["O", 0.1317, 0.2244, 0.5421], ["O", 0.4789, 0.3387, 0.2585], ["O", 0.9336, 0.2059, 0.4507], ["Si", 0.976, 0.455, 0.6946], ["O", 0.2922, 0.6407, 0.5179], ["Si", 0.6984, 0.7333, 0.1471], ["Al", 0.9076, 0.702, 0.3066], ["O", 0.5728, 0.4367, 0.0703], ["O", 0.8714, 0.3067, 0.0389], ["O", 0.6347, 0.9892, 0.9376], ["O", 0.0412, 0.4022, 0.4345], ["O", 0.9718, 0.5501, 0.0031], ["Al", 0.2325, 0.1391, 0.6001], ["O", 0.9615, 0.8046, 0.9268], ["Al", 0.4201, 0.3888, 0.6143], ["Al", 0.8803, 0.2921, 0.1815], ["O", 0.4074, 0.3878, 0.4681], ["Al", 0.9597, 0.5376, 0.1507], ["O", 0.9493, 0.3343, 0.6304], ["Al", 0.5905, 0.8604, 0.3828], ["O", 0.0131, 0.6651, 0.2131], ["O", 0.8922, 0.0099, 0.979], ["O", 0.0778, 0.6465, 0.447], ["O", 0.7604, 0.86, 0.8327], ["Si", 0.7767, 0.4834, 0.327], ["O", 0.1333, 0.8538, 0.7868], ["O", 0.477, 0.5392, 0.6254], ["Si", 0.9558, 0.0714, 0.8773], ["O", 0.7873, 0.2179, 0.2671], ["O", 0.1123, 0.4667, 0.686], ["O", 0.0757, 0.9584, 0.5601], ["O", 0.6455, 0.0482, 0.162], ["Si", 0.0269, 0.7733, 0.8128], ["O", 0.7553, 0.8351, 0.0815], ["O", 0.4014, 0.1787, 0.383], ["O", 0.5035, 0.6679, 0.4379], ["Al", 0.6039, 0.5585, 0.7203], ["O", 0.0179, 0.2504, 0.2465], ["O", 0.1401, 0.2887, 0.7955], ["Al", 0.7292, 0.0755, 0.2783], ["O", 0.5586, 0.8883, 0.7497], ["O", 0.9256, 0.4445, 0.8202], ["O", 0.7631, 0.4953, 0.985], ["Si", 0.4766, 0.1723, 0.6735], ["O", 0.7208, 0.9217, 0.3395], ["Si", 0.3815, 0.3095, 0.3585], ["Si", 0.3989, 0.0957, 0.9152], ["O", 0.1986, 0.4715, 0.8978], ["O", 0.0701, 0.6471, 0.8206], ["O", 0.8591, 0.4427, 0.2187], ["O", 0.6958, 0.4659, 0.6637]]}, "structure_after_r2scan": {"lattice_angstrom": [[11.637, -0.06, -0.058], [-0.06, 12.477, 0.11], [-0.058, 0.11, 11.529]], "sites_fractional": [["O", 0.1894, 0.8333, 0.4356], ["Al", 0.1326, 0.5822, 0.9419], ["Si", 0.2006, 0.4058, 0.7837], ["Al", 0.1975, 0.9744, 0.8503], ["Si", 0.6309, 0.5437, 0.99], ["O", 0.2045, 0.0878, 0.7492], ["O", 0.299, 0.1906, 0.9291], ["O", 0.9249, 0.8193, 0.3569], ["O", 0.7002, 0.1114, 0.4268], ["Si", 0.1936, 0.7016, 0.4293], ["O", 0.2885, 0.0268, 0.499], ["Si", 0.0138, 0.2871, 0.5229], ["O", 0.3281, 0.9855, 0.9186], ["O", 0.4462, 0.7463, 0.6356], ["Si", 0.7985, 0.2521, 0.9289], ["Al", 0.6823, 0.3323, 0.6885], ["O", 0.8338, 0.6352, 0.8302], ["Al", 0.5296, 0.6371, 0.3033], ["O", 0.96, 0.0138, 0.7587], ["Si", 0.413, 0.6451, 0.5552], ["O", 0.9248, 0.5352, 0.6083], ["O", 0.3372, 0.202, 0.622], ["O", 0.7121, 0.041, 0.7091], ["O", 0.6411, 0.5178, 0.285], ["O", 0.2428, 0.6684, 0.3066], ["O", 0.8643, 0.57, 0.3833], ["Si", 0.859, 0.9253, 0.3884], ["O", 0.4433, 0.5596, 0.2174], ["Si", 0.5245, 0.4587, 0.2005], ["O", 0.4837, 0.9582, 0.3718], ["O", 0.7644, 0.3818, 0.4105], ["O", 0.7259, 0.2383, 0.5839], ["Si", 0.6229, 0.0808, 0.0317], ["O", 0.9446, 0.7985, 0.7042], ["O", 0.2558, 0.3259, 0.3154], ["O", 0.6235, 0.655, 0.0632], ["O", 0.0961, 0.0868, 0.9214], ["O", 0.5255, 0.2973, 0.6755], ["Al", 0.1171, 0.359, 0.2943], ["Si", 0.6651, 0.9543, 0.8011], ["O", 0.5206, 0.0983, 0.578], ["O", 0.6652, 0.7037, 0.686], ["Si", 0.5724, 0.7994, 0.6384], ["Al", 0.7715, 0.2428, 0.4292], ["Si", 0.1832, 0.1768, 0.8541], ["O", 0.0998, 0.4719, 0.204], ["Al", 0.8038, 0.7452, 0.7496], ["Al", 0.6765, 0.1032, 0.5781], ["Si", 0.1704, 0.9594, 0.4563], ["O", 0.8911, 0.0349, 0.3071], ["O", 0.729, 0.3144, 0.8295], ["O", 0.1108, 0.0354, 0.3587], ["O", 0.5993, 0.7594, 0.2579], ["Al", 0.9698, 0.9355, 0.6392], ["O", 0.467, 0.12, 0.7991], ["O", 0.5774, 0.5587, 0.8636], ["Si", 0.872, 0.5336, 0.9049], ["Al", 0.986, 0.5337, 0.4752], ["O", 0.6229, 0.8377, 0.5174], ["O", 0.8713, 0.9487, 0.5247], ["O", 0.487, 0.1107, 0.0265], ["O", 0.1997, 0.6395, 0.0556], ["Al", 0.0014, 0.1292, 0.3378], ["Al", 0.1664, 0.6144, 0.1943], ["O", 0.7955, 0.6698, 0.2107], ["Al", 0.8423, 0.8728, 0.9715], ["Al", 0.4315, 0.0647, 0.4435], ["O", 0.3219, 0.3963, 0.7258], ["O", 0.7035, 0.1794, 0.9952], ["O", 0.899, 0.1856, 0.8648], ["O", 0.1247, 0.2156, 0.5369], ["O", 0.4794, 0.3509, 0.2586], ["O", 0.9266, 0.2074, 0.4501], ["Si", 0.9728, 0.4445, 0.6938], ["O", 0.2765, 0.6494, 0.5313], ["Si", 0.695, 0.7355, 0.1469], ["Al", 0.9134, 0.6941, 0.3027], ["O", 0.5709, 0.4491, 0.0708], ["O", 0.8689, 0.3087, 0.0347], ["O", 0.6353, 0.9916, 0.9292], ["O", 0.0413, 0.3971, 0.4353], ["O", 0.9803, 0.5462, 0.9981], ["Al", 0.2169, 0.1207, 0.5976], ["O", 0.9595, 0.7964, 0.9356], ["Al", 0.4229, 0.3996, 0.6194], ["Al", 0.8763, 0.2938, 0.1816], ["O", 0.4094, 0.3855, 0.4722], ["Al", 0.9672, 0.5267, 0.1482], ["O", 0.9477, 0.3277, 0.6344], ["Al", 0.5936, 0.8703, 0.3716], ["O", 0.015, 0.6492, 0.2072], ["O", 0.8925, 0.0028, 0.9819], ["O", 0.0661, 0.6476, 0.4429], ["O", 0.7632, 0.86, 0.8305], ["Si", 0.775, 0.4805, 0.3245], ["O", 0.1364, 0.8613, 0.8048], ["O", 0.466, 0.5437, 0.6332], ["Si", 0.9532, 0.07, 0.8807], ["O", 0.7828, 0.2167, 0.2655], ["O", 0.1112, 0.4583, 0.6897], ["O", 0.1019, 0.978, 0.5771], ["O", 0.6556, 0.0432, 0.1597], ["Si", 0.0354, 0.7741, 0.8231], ["O", 0.7478, 0.8353, 0.0791], ["O", 0.4163, 0.1872, 0.3791], ["O", 0.4874, 0.6575, 0.4398], ["Al", 0.6046, 0.565, 0.7168], ["O", 0.0176, 0.2526, 0.2474], ["O", 0.1366, 0.2865, 0.807], ["Al", 0.7357, 0.0741, 0.2805], ["O", 0.563, 0.8877, 0.7378], ["O", 0.9191, 0.4424, 0.821], ["O", 0.7648, 0.5058, 0.9879], ["Si", 0.4604, 0.1786, 0.6737], ["O", 0.7281, 0.9253, 0.3362], ["Si", 0.3867, 0.3108, 0.3608], ["Si", 0.3982, 0.0978, 0.9212], ["O", 0.1974, 0.4662, 0.9029], ["O", 0.0858, 0.6566, 0.8222], ["O", 0.8582, 0.4402, 0.2141], ["O", 0.6798, 0.466, 0.6566]]}, "run_times": ["r²SCAN and HSE06 on the channel's crystal in our DFT code (8 atoms): 279 s on 16 vCPUs (AMD EPYC).", "melt, quench and vibrations of the glass with PET-MAD, 6 runs (121 atoms): 1,973 to 2,787 s each on 4 vCPUs (AMD EPYC).", "r²SCAN relaxation of the glass in our DFT code, 6 runs (121 atoms): 88 to 274 s each on 16 vCPUs (AMD EPYC).", "levels of the glass in our DFT code, once with HSE06 and twice with dielectric-dependent PBE0, 6 runs (121 atoms): 221 to 248 s each on 16 vCPUs (AMD EPYC).", "melt and quench of the insulator on the channel with PET-MAD, 10 runs (265 atoms): 901 to 1,931 s each on 16 vCPUs (AMD EPYC, Intel Xeon).", "r²SCAN relaxation of the stack in our DFT code, 10 runs (265 atoms): 220 to 509 s each on 16 vCPUs (AMD EPYC, Intel Xeon)."]}